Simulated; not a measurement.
{"formula": "MoOF4", "space_group": "P2_1/c", "property": "relaxed structure and formation energy", "method": {"name": "r²SCAN+rVV10", "program": "dft", "known_error": "On crystals of molecules or chains in our tests, it missed measured formation enthalpies by 0.07 eV per atom and volumes by 3% on average; but in 131 F-rich crystals, r²SCAN+rVV10, mostly without a U, made every volume smaller than the measured one, by 6% on average. Its competing phases and elements may have used any of our builds. Put on one zero, their energies agreed within 0.13 meV per atom in nine of ten, but about one magnetic run in fifty ended in another state."}, "notes": ["The hull is built from a list of measured and predicted phases of these elements, in the same method. Most of those were relaxed by a learned potential and then loosely by DFT, which in a few left the potential's cell as it was.", "In our tests the cohesive energies of 22 transition metals missed by 0.4 eV per atom on average, and a compound carries its elements' errors in proportion.", "A label such as Mo1 counts that element's sites, in the structure's order.", "The formation energy is relative to bcc Mo, O₂ molecules and F₂ molecules.", "In a wide-gap oxide of Ti, V, Nb, Ta, Mo or W, the gap in r²SCAN+rVV10 is typically 0 to 15% below the measured edge of absorption, by our tests."], "structure": {"cell": {"a": 5.364, "b": 16.391, "c": 7.669, "beta": 92.29}, "sites": [["Mo", "4e", 0.2334, 0.1087, 0.0928], ["Mo", "4e", 0.241, 0.6429, 0.0108], ["O", "4e", 0.0624, 0.6399, 0.8307], ["O", "4e", 0.3853, 0.0717, 0.9277], ["F", "4e", 0.0124, 0.1613, 0.3202], ["F", "4e", 0.0889, 0.582, 0.4723], ["F", "4e", 0.1926, 0.2158, 0.0279], ["F", "4e", 0.2305, 0.5375, 0.0917], ["F", "4e", 0.2496, 0.0241, 0.2503], ["F", "4e", 0.3007, 0.753, 0.0377], ["F", "4e", 0.4505, 0.1271, 0.5757], ["F", "4e", 0.5099, 0.1506, 0.2349]], "relaxed_in": "r²SCAN+rVV10", "before_relaxation": {"source": "a measured one from the Crystallography Open Database", "space_group": "P2_1/c", "cell": {"a": 5.5, "b": 16.98, "c": 7.84, "beta": 91.7}, "sites": [["Mo", "4e", 0.2337, 0.1123, 0.1011], ["Mo", "4e", 0.2479, 0.6412, 0.0158], ["O", "4e", 0.0692, 0.6368, 0.848], ["O", "4e", 0.3966, 0.0794, 0.9427], ["F", "4e", 0.0015, 0.158, 0.3149], ["F", "4e", 0.0696, 0.5865, 0.4811], ["F", "4e", 0.2025, 0.216, 0.0372], ["F", "4e", 0.242, 0.5392, 0.095], ["F", "4e", 0.2434, 0.0278, 0.2435], ["F", "4e", 0.2896, 0.7477, 0.037], ["F", "4e", 0.4641, 0.1276, 0.5848], ["F", "4e", 0.4977, 0.151, 0.2457]]}}, "values": {"formation_energy_eV_per_atom": -2.635, "energy_above_hull_meV_per_atom": 0, "cohesive_energy_eV_per_atom": 4.7, "band_gap_eV": 4.23, "gap_is_direct": false, "least_direct_gap_eV": 4.25, "density_g_per_cm3": 3.71, "volume_Å3_per_atom": 14.04, "magnetic_order": "none", "dimensions_of_bonding": 1, "is_polar": false, "nearest_neighbours_Å": {"Mo–O": 1.65, "Mo–F": 1.83}, "neighbours": {"Mo1 and Mo2": "1 O at 1.65 Å and 5 F (4 at 1.83 to 1.94 and 1 at 2.31 to 2.32 Å) [MoOF₅ octahedron, uneven bonds, angles 76 to 103°]", "O1 and O2": "1 Mo at 1.65 Å", "F1 and F8": "2 Mo (1 at 1.93 to 1.94 and 1 at 2.31 to 2.32 Å) (147 to 149° apart)", "F2, F3, F4, F5, F6 and F7": "1 Mo at 1.83 to 1.84 Å"}, "lowest_mixture_of_other_formulas": [{"formula": "MoF6", "space_group": "Pnma", "share_of_atoms": 0.583, "formation_energy_eV_per_atom": -2.706, "structure_is_from": "the Materials Project"}, {"formula": "MoO2F2", "space_group": "Cmcm", "share_of_atoms": 0.417, "formation_energy_eV_per_atom": -2.448, "structure_is_from": "Alexandria"}], "energy_above_that_mixture_meV_per_atom": -36}, "measured": ["Measured at an unlisted temperature: a = 5.500 Å, b = 16.980 Å, c = 7.840 Å and β = 91.70° (Journal of the Chemical Society A: Inorganic, Physical, Theoretical, page 2503, 1968; COD 1528460). The relaxed volume is 7.9% smaller. In the measured cell, the relaxed fractional coordinates put every atom within 0.19 Å of its measured place.", "Measured: formation enthalpy -1380 kJ/mol.", "Measured: formation enthalpy -1380 kJ/mol (298 K).", "Measured: formation enthalpy -1380 kJ/mol (alkaline hydrolysis calorimetry).", "Measured: volume 15.25 Å³/atom (diffraction)."], "notes_on_the_results": {"notes": ["DFT reaches this structure both by itself and after a learned potential has taken the relaxation's first steps. No distortion of lower symmetry was looked for, except any that an order of spins or orbitals brings, so the crystal may be unstable against one.", "Its volume ends 8% smaller than in the measured structure from which it began. The calculation leaves out thermal and zero-point expansion.", "Through its 1 O and 5 F, each Mo shares corners with 2 Mo (Mo–F–Mo 147 to 149°).", "The strongest bonds, judged by their lengths, form chains, and the shortest contact between those is F–F at 2.72 Å.", "Another structure of this formula, one built by analogy with a form of WOF₄, in space group I4, lies 1 meV per atom above the crystal, which counts as a tie, and its volume is about 6% smaller.", "The relaxed crystal is itself among the listed phases, one from the Materials Project, and the Materials Project or the COD lists a sample in its space group.", "No moments survive from a start with parallel spins.", "The band gap is indirect, from a point near k = (0.3, 0, −0.25) to the zone-boundary point k = (0, 0.5, 0.5). The least direct gap lies at a point near k = (0.24, 0, −0.33). Here k is in the reciprocal axes of the conventional cell."]}, "run_times": {"relaxation_and_ground_state": ["The learned potential PET-MAD, first guess at the structure, which DFT may not use (48 atoms): 21 s on 4 vCPUs (Intel Xeon).", "r²SCAN+rVV10 single point, 2 runs (48 atoms, 12 k-points, spin-polarised): 19 s each on 16 vCPUs (AMD EPYC).", "r²SCAN+rVV10 relaxation, 3 runs (48 atoms): from 25 s (10 k-points, 8 steps) to 38 s (12 k-points, 10 steps) on 16 vCPUs (AMD EPYC), summing to 91 s.", "r²SCAN+rVV10 single point with band energies, 2 runs (48 atoms, 18 k-points): 22 s (bands at 45 k-points) and 35 s (bands at 53 k-points) on 16 vCPUs (AMD EPYC).", "Together these used 51 vCPU-minutes."]}}